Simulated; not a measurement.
{"formula": "Cu2HgSiSe3S", "space_group": "Cm", "property": "phonon spectrum", "method": {"name": "harmonic phonons by finite displacements in r²SCAN", "program": "The DFT code for the forces and phonopy 4.13 for the dynamical matrices, with our own scripts for the force constants, their interpolation and the sums", "known_error": "In our tests of r²SCAN on insulators without moments, the highest optical frequency at Γ, without any longitudinal shift, was typically 1.3% from the measured one (91 crystals) and the entropy at 298 K 1.2% (62), with nine in ten within about 6 and 4%, but one soft polar mode was 30% too low. Those tests had phonopy's usual interpolation, and not this one, which hasn't been tested against measurement. It's least sure for the softest sound waves, which it can make too stiff or too soft, and so for the displacements, above all in layers, chains or molecules."}, "notes": ["The force constants are from frozen waves at 6 distinct wavevectors, on a superlattice that is at least 11 Å across.", "The LO–TO splitting is from Born charges and ε∞ found by perturbation theory with r²SCAN.", "The optical frequencies at Γ are without the shift of the longitudinal modes.", "The sums over the modes are given whether or not the crystal survives to each temperature, and leave out anharmonicity and thermal expansion.", "An instability between the calculated wavevectors could be missed, as could a weak one to a uniform strain.", "The Debye temperature is that of a Debye spectrum with the same mean frequency, and can lie far from the usual one, which rests on the sound waves.", "Wavevectors q are in the reciprocal axes of the conventional cell. After ≡ comes the shortest equivalent one.", "The values leave out spin–orbit coupling.", "The remaining notes are on the crystal's structure and ground state.", "r²SCAN puts Cu's and Ag's filled d levels too high, so such a compound's gap is typically 0.6 to 1.1 eV too narrow, and can close."], "values": {"has_imaginary_modes": false, "highest_frequency_cm-1": 481, "optical_frequencies_at_gamma_cm-1": [34, 40, 51, 68, 102, 104, 130, 136, 140, 174, 177, 180, 184, 189, 196, 245, 262, 283, 374, 394, 464], "highest_longitudinal_frequency_at_gamma_cm-1": 481, "frequencies_at_zone_boundary_cm-1": {"q = (0, 0, 1/2)": [29, 34, 41, 54, 55, 62, 93, 98, 111, 129, 148, 148, 167, 170, 179, 179, 189, 192, 243, 259, 283, 385, 402, 473], "q = (1/2, 1/2, 1/2)": [33, 39, 47, 61, 63, 73, 87, 93, 115, 134, 135, 143, 161, 169, 179, 185, 191, 196, 248, 255, 286, 387, 394, 472], "q = (1, 0, 1/2)": [33, 37, 37, 45, 56, 69, 81, 87, 126, 135, 141, 152, 159, 168, 177, 179, 190, 196, 244, 263, 287, 393, 400, 475], "q = (1, 0, 0) ≡ (0, 1, 0)": [34, 35, 38, 42, 57, 66, 85, 88, 126, 135, 139, 156, 161, 164, 178, 186, 187, 196, 245, 264, 281, 380, 410, 478], "q = (1/2, 1/2, 0)": [34, 38, 46, 58, 66, 75, 88, 97, 108, 133, 138, 144, 160, 166, 180, 184, 189, 200, 246, 259, 284, 386, 402, 466]}, "dispersion_cm-1": {"(ζ, 0, 0)": {"ζ = 0": [0, 0, 0, 36, 40, 52, 68, 102, 104, 135, 137, 143, 174, 177, 180, 185, 189, 196, 249, 263, 283, 374, 409, 465], "ζ = 1/4*": [23, 24, 37, 42, 49, 64, 67, 99, 103, 138, 139, 143, 171, 174, 179, 182, 190, 197, 249, 262, 284, 379, 407, 466], "ζ = 1/2*": [33, 34, 41, 49, 63, 65, 90, 92, 106, 140, 140, 143, 165, 169, 180, 181, 190, 197, 246, 263, 284, 384, 405, 468], "ζ = 3/4*": [35, 37, 39, 47, 58, 70, 85, 88, 122, 138, 139, 150, 163, 165, 180, 184, 187, 196, 245, 264, 282, 383, 408, 474], "ζ = 1": [34, 35, 38, 42, 57, 66, 85, 88, 126, 135, 139, 156, 161, 164, 178, 186, 187, 196, 245, 264, 281, 380, 410, 478]}, "(0, ζ, 0)": {"ζ = 0": [0, 0, 0, 34, 42, 51, 69, 103, 104, 130, 140, 146, 174, 177, 182, 184, 190, 196, 245, 262, 284, 390, 394, 464], "ζ = 1/4*": [19, 24, 35, 37, 51, 58, 69, 99, 103, 132, 142, 143, 169, 177, 179, 188, 188, 198, 246, 261, 284, 390, 394, 464], "ζ = 1/2*": [30, 35, 39, 45, 67, 72, 84, 89, 102, 135, 138, 148, 162, 171, 180, 186, 189, 198, 246, 260, 284, 388, 398, 468], "ζ = 3/4*": [33, 37, 42, 43, 62, 70, 81, 92, 115, 136, 138, 155, 159, 166, 178, 186, 189, 196, 246, 262, 282, 383, 406, 475], "ζ = 1": [34, 35, 38, 42, 57, 66, 85, 88, 126, 135, 139, 156, 161, 164, 178, 186, 187, 196, 245, 264, 281, 380, 410, 478]}, "(0, 0, ζ)": {"ζ = 0": [0, 0, 0, 34, 40, 53, 68, 102, 104, 132, 135, 144, 174, 177, 180, 185, 189, 197, 247, 262, 283, 374, 398, 470], "ζ = 1/8*": [16, 17, 27, 36, 41, 56, 67, 101, 104, 134, 137, 144, 174, 177, 180, 184, 189, 196, 247, 262, 283, 376, 398, 470], "ζ = 1/4*": [25, 28, 39, 44, 47, 64, 73, 98, 103, 136, 142, 144, 173, 174, 179, 182, 189, 194, 246, 260, 283, 380, 400, 471], "ζ = 3/8*": [28, 33, 41, 51, 53, 62, 93, 95, 104, 134, 146, 147, 170, 171, 179, 180, 189, 193, 244, 259, 283, 384, 401, 473], "ζ = 1/2": [29, 34, 41, 54, 55, 62, 93, 98, 111, 129, 148, 148, 167, 170, 179, 179, 189, 192, 243, 259, 283, 385, 402, 473]}}, "density_of_states": {"bin_width_cm-1": 25, "percent_of_modes": [0, 14, 11, 8, 4, 12, 9, 17, 0, 4, 4, 4, 0, 0, 0, 6, 2, 0, 4, 0]}, "mean_frequency_cm-1": 172, "mean_frequency_by_element_cm-1": {"Cu": 113, "Hg": 58, "Si": 351, "Se": 159, "S": 265}, "debye_temperature_of_the_mean_frequency_K": 330, "widest_gap_cm-1": 87, "branch_groups": [{"branches": 18, "range_cm-1": [0, 200], "kinetic_energy_percent": {"Se": 46, "Cu": 32, "Hg": 17}}, {"branches": 1, "range_cm-1": [243, 249], "kinetic_energy_percent": {"S": 80, "Se": 11}}, {"branches": 1, "range_cm-1": [255, 264], "kinetic_energy_percent": {"S": 45, "Se": 34, "Si": 17}}, {"branches": 1, "range_cm-1": [281, 287], "kinetic_energy_percent": {"S": 83, "Cu": 12}}, {"branches": 2, "range_cm-1": [374, 410], "kinetic_energy_percent": {"Si": 82, "Se": 15}}, {"branches": 1, "range_cm-1": [464, 481], "kinetic_energy_percent": {"Si": 62, "S": 37}}], "zero_point_energy_meV_per_atom": 32.0, "vibrational_free_energy_meV_per_atom": {"50 K": 31, "100 K": 25, "200 K": 3, "298 K": -31, "600 K": -175, "1000 K": -425}, "vibrational_entropy_J_per_K_mol_atoms": {"50 K": 6.3, "100 K": 14.9, "200 K": 28.0, "298 K": 36.9, "600 K": 53.6, "1000 K": 66.2}, "isochoric_heat_capacity_J_per_K_mol_atoms": {"50 K": 9.0, "100 K": 15.9, "200 K": 21.3, "298 K": 23.1, "600 K": 24.4, "1000 K": 24.8}, "isochoric_specific_heat_at_298_K_J_per_g_K": 0.296, "mean_on_site_force_constant_N_per_m": {"Cu": 59, "Hg": 64, "Si": 228, "Se": 140, "S": 152}, "rms_displacement_along_one_axis_at_298_K_Å": {"Cu": 0.136, "Hg": 0.15, "Si": 0.09, "Se": 0.102, "S": 0.102}, "rms_displacement_along_one_axis_at_0_K_Å": {"Cu": 0.055, "Hg": 0.044, "Si": 0.048, "Se": 0.043, "S": 0.051}, "rms_displacement_by_axis_at_298_K_Å": {"Cu": {"a": 0.136, "b": 0.131, "c": 0.137}, "Hg": {"a": 0.156, "b": 0.135, "c": 0.15}, "Si": {"a": 0.091, "b": 0.09, "c": 0.09}, "Se": {"a": 0.105, "b": 0.099, "c": 0.106}, "S": {"a": 0.098, "b": 0.105, "c": 0.09}}}, "structure": {"cell": {"a": 8.026, "b": 8.051, "c": 6.669, "beta": 126.51}, "sites": [["Cu", "4b", 0, 0.2351, 0], ["Hg", "2a", 0.501, 0, 0.4883], ["Si", "2a", 1.0006, 0, 0.4774], ["Se", "2a", 0.6435, 0, 0.2122], ["Se", "4b", 0.1289, 0.2204, 0.7511], ["S", "2a", 0.0912, 0, 0.2314]], "relaxed_in": "r²SCAN", "starting_structure": "a calculated one from the Open Quantum Materials Database"}, "ground_state": {"method": "r²SCAN", "program": "dft", "energy_above_hull_meV_per_atom": 11, "magnetic_order": "none"}, "notes_on_the_results": {"notes": ["For the interpolation, each force constant, apart from the dipoles' part, which is summed by Ewald's method, is shared among its pair's periodic images, with weights that fall as the seventh power of their distance, and the shares are then adjusted to meet Born and Huang's conditions of rotational invariance and zero stress. That leaves the modes at the superlattice's own wavevectors as they were calculated.", "The zone's boundary is listed only where a wave doubles the cell. The softest mode there has 82% of its kinetic energy on Hg, and moves the atoms mostly along a. Hg moves furthest.", "The dispersion's lines are in the reciprocal axes of the conventional cell, and run from Γ up to the wave that doubles the primitive cell. A point with * is interpolated, which is least sure for the lowest branches, and can make a real mode imaginary, or an imaginary one real. At ζ = 0 the longitudinal modes have their shift for that direction."]}, "run_times": {"this_property": ["r²SCAN single point (8 atoms, 288 k-points): 30 s on 4 vCPUs (AMD EPYC).", "r²SCAN single point, 120 runs: from 14 s (8 atoms, 288 k-points) to 59 s (16 atoms, 144 k-points) on 16 vCPUs (AMD EPYC), summing to 62 min.", "r²SCAN DFPT permittivity and Born charges with their ground state (8 atoms, 245 k-points, further k-points of its own for the field's response): 2.2 min on 16 vCPUs (AMD EPYC).", "phonopy, phonon spectrum and thermal properties from given force constants (8 atoms): 2 s on 4 vCPUs (Intel Xeon).", "phonopy, phonon spectrum and thermal properties from given force constants (8 atoms): 12 s on 1 vCPU (Intel Xeon).", "phonopy, phonon density of states from given force constants (8 atoms): 4 s on 1 vCPU (Intel Xeon).", "phonopy, phonon dispersion from given force constants (8 atoms): 1 s on 1 vCPU (Intel Xeon).", "Together these used 17 vCPU-hours."]}}